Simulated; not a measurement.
{"formula": "La3AlGe", "space_group": "Fmmm", "property": "Bader charges", "method": {"name": "r²SCAN, with Bader's analysis of the density", "program": "our DFT code", "known_error": "In our tests on over 100 crystals, our DFT code's and VASP's mean charges of an element differed by 0.01 e in the median, and by about 0.3 e at most, in perchlorates, where our DFT code's match a calculation with all the electrons."}, "notes": ["Sites are numbered by element in the order of the structure's list, and are given only where an element's atoms differ by 0.05 e or more.", "A Bader charge is not an oxidation state: in a salt it's usually smaller, and in an alloy it also counts how the atoms share the space.", "Our own script averages the atoms' charges, and gives any maximum of the density on a bond between two like atoms of a non-metal or metalloid to those atoms.", "Electrons between the atoms, as in an electride, count as an atom's unless the density has a maximum there."], "structure": {"cell": {"a": 7.276, "b": 9.444, "c": 16.678}, "sites": [["La", "8i", 0, 0, 0.1903], ["La", "16m", 0, 0.1954, 0.4051], ["Al", "8g", 0.1812, 0, 0], ["Ge", "8f", 0.25, 0.25, 0.25]], "relaxed_in": "r²SCAN", "starting_structure": "a calculated one from the Alexandria database"}, "values": {"mean_charges_e": {"La": 1.03, "Al": -1.4, "Ge": -1.7}, "charges_of_unlike_sites_e": {"La1": 1.16, "La2": 0.97}, "mean_basin_volumes_Å3": {"La": 26.4, "Al": 32.2, "Ge": 31.9}}, "ground_state": {"method": "r²SCAN", "program": "our DFT code", "energy_above_hull_meV_per_atom": 44, "magnetic_order": "none"}, "run_times": {"this_property": ["Our DFT code, r²SCAN single point with Bader charges (10 atoms, 320 k-points): 33 s on 4 vCPUs (AMD EPYC)."]}}